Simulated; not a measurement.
{"material": "BiTeCl on WSe₂", "family": "stacked monolayers of unlike semiconductors", "design": {"first": "WSe2", "second": "BiTeCl"}, "what": "The band offsets of one monolayer on another. The barrier for an electron is the second sheet's conduction edge less the first's, and for a hole the first's valence edge less the second's. Where a sheet's two faces are of different elements, the one named last faces the other sheet. A polar sheet's free structure may be given either way up. No sheet's stability was tested. Structures are Cartesian, in Å.", "method": "The programs are VASP 6.6.1 (our patched build r9) and our DFT code, both without spin polarisation. Each free sheet is relaxed in r²SCAN+rVV10 in VASP, within its structure type, after a rough relaxation in PBEsol. Its band edges against the vacuum are from HSE06 in VASP, plus a shift by spin–orbit coupling. Its r²SCAN edges, which are given for comparison, are also VASP's, without the coupling. For WSe₂, the spin–orbit shift is from r²SCAN in VASP. For BiTeCl, the spin–orbit shift is the difference between HSE06's bands with and without the coupling, in our DFT code. That sheet's bands are then interpolated onto a finer k-mesh, with the help of r²SCAN's bands with the coupling, also from our DFT code. The rise in the vacuum level across BiTeCl is from HSE06 in VASP, plus what the coupling adds to it in our DFT code's HSE06. A slightly strained common cell gives the spacing, the binding and the dipole that joining makes, which is added to the offsets. The stack is relaxed in r²SCAN+rVV10 in VASP, with no dipole correction. Its binding and dipole are from single points in r²SCAN+rVV10 in our DFT code, with a dipole correction and without spin–orbit coupling. The common cell stands for a twisted or incommensurate stack, on which the spacing and binding depend. The sheets' mixing of states and screening of each other are left out, as are excitons, and an alloy is one ordered cell. The check against measurements used only VASP, with spin–orbit shifts from r²SCAN, so the steps in our DFT code are untested against measurement.", "check_against_measurements": {"summary": "No barrier for electrons was scored against a measurement in this family. Five between dichalcogenides of Mo, W or Pt were missed by 0.07 eV on average (Baranowski 2017, Li 2021, Catanzaro 2023, Zhao 2024, Zhang 2025). The one that was found for another sheet, from MoS₂ into BN, is converted from two measurements for holes that disagree (Xing 2020, Huberich 2026), and the calculation is 1.3 eV under their mean. The barrier for holes failed its check, mostly through doubtful measurements that it missed by up to 2.8 eV, as from WSe₂ into SnS₂ (Zribi 2019). It was 0.4 to 0.5 eV too small into BN from three dichalcogenides (Ulstrup 2019, Sushko 2020, Magorrian 2022), and 0.4 too large from MoSe₂ into PbI₂ (Xiao 2020). From WS₂ into GaS it is 0.97 eV, against 0.58 for stoichiometric GaS and 0.92 for a sulphur-poor film (Lu 2021). The least change below is a guess from those misses. No binding energy was checked.", "properties": {"barrier for electrons": {"bar": "unchecked", "least_change_taken_as_resolved": "0.6 eV"}}, "failed": {"barrier for holes": "an error in a change of 1.12 eV, against a bar of 0.35 and 1.07 for predicting no change, mostly through three doubtful measurements among nine"}}, "caution": "Some of these results are doubtful; see the notes after them.", "first": {"name": "WSe2", "formula": "WSe2", "structure_type": "trigonal prisms, like MoS₂", "edges_against_the_facing_vacuum_eV": {"r2SCAN": {"valence": -5.308, "conduction": -3.622}, "HSE06": {"valence": -5.493, "conduction": -3.472}, "HSE06_with_spin_orbit_shift": {"valence": -5.248, "conduction": -3.527}}, "edges_in_this_cell's_zone": ["K", "K"], "gap_eV": 1.72, "least_direct_gap_eV": 1.72, "vacuum_rise_from_far_to_facing_side_eV": -0.0, "before_relaxing": {"symbols": ["Se", "W", "Se"], "cell": [[3.3667, 0.0, 0.0], [-1.68335, 2.915648, 0.0], [0.0, 0.0, 17.362545]], "positions": [[-0.0, 1.943765, 7.0], [0.0, 0.0, 8.681272], [-0.0, 1.943765, 10.362545]]}, "relaxed": {"symbols": ["Se", "W", "Se"], "cell": [[3.304491, 0.0, 0.0], [-1.652245, 2.861773, 0.0], [0.0, 0.0, 17.333978]], "positions": [[-0.0, 1.907849, 7.0], [-0.0, 0.0, 8.666989], [-0.0, 1.907849, 10.333978]]}}, "second": {"name": "BiTeCl", "formula": "BiTeCl", "structure_type": "octahedra, like CdI₂", "edges_against_the_facing_vacuum_eV": {"r2SCAN": {"valence": -7.133, "conduction": -4.96}, "HSE06": {"valence": -7.416, "conduction": -4.944}, "HSE06_with_spin_orbit_shift": {"valence": -7.183, "conduction": -5.846}}, "edges_in_this_cell's_zone": ["Γ", "Γ"], "gap_eV": 1.337, "least_direct_gap_eV": 1.337, "vacuum_rise_from_far_to_facing_side_eV": 1.3, "before_relaxing": {"symbols": ["Cl", "Bi", "Te"], "cell": [[3.7752, 0.0, 0.0], [-1.8876, 3.269419, 0.0], [0.0, 0.0, 17.550974]], "positions": [[0.0, 2.179613, 7.0], [0.0, 0.0, 8.489593], [1.8876, 1.089806, 10.550974]]}, "relaxed": {"symbols": ["Cl", "Bi", "Te"], "cell": [[4.247868, 0.0, 0.0], [-2.123934, 3.678762, 0.0], [0.0, 0.0, 17.38931]], "positions": [[-0.0, 2.452508, 7.0], [-0.0, 0.0, 8.623537], [2.123934, 1.226254, 10.38931]]}}, "alignment": "type III, with the conduction edge of BiTeCl 0.55 eV below the valence edge of WSe₂", "barriers_from_first_into_second_eV": {"electron": -2.269, "hole": 1.885}, "stack": {"principal_strains": [[-0.014, -0.014], [0.0146, 0.0146]], "spacing_A": 3.401, "rigid_binding_meV_per_A2": 12.09, "rise_of_second_sheet_by_the_dipole_eV": 0.05, "before_relaxing": {"symbols": ["Se", "W", "Se", "Se", "W", "Se", "Se", "W", "Se", "Se", "W", "Se", "Se", "W", "Se", "Se", "W", "Se", "Se", "W", "Se", "Cl", "Bi", "Te", "Cl", "Bi", "Te", "Cl", "Bi", "Te", "Cl", "Bi", "Te"], "cell": [[8.620184, 0.0, 0.0], [4.310092, 7.465299, 0.0], [0.0, 0.0, 23.999288]], "positions": [[8.620185, 4.976866, 7.0], [7.388729, 6.398828, 8.666989], [8.620185, 4.976866, 10.333978], [3.078638, 3.910395, 7.0], [10.467366, 5.332356, 8.666989], [3.078638, 3.910395, 10.333978], [6.157275, 2.843923, 7.0], [4.92582, 4.265885, 8.666989], [6.157275, 2.843923, 10.333978], [9.235912, 1.777452, 7.0], [8.004457, 3.199414, 8.666989], [9.235912, 1.777452, 10.333978], [3.694365, 0.710981, 7.0], [2.46291, 2.132943, 8.666989], [3.694365, 0.710981, 10.333978], [11.083094, 7.109808, 7.0], [5.541547, 1.066471, 8.666989], [11.083094, 7.109808, 10.333978], [5.541547, 6.043337, 7.0], [0.0, 0.0, 8.666989], [5.541547, 6.043337, 10.333978], [4.620092, 2.658433, 13.609978], [2.465046, 3.902649, 15.233515], [2.465046, 1.414216, 16.999288], [8.930184, 2.658433, 13.609978], [6.775138, 3.902649, 15.233515], [6.775138, 1.414216, 16.999288], [6.775138, 6.391082, 13.609978], [0.31, 0.17, 15.233515], [4.620092, 5.146866, 16.999288], [11.08523, 6.391082, 13.609978], [4.620092, 0.17, 15.233515], [8.930184, 5.146866, 16.999288]]}, "relaxed": {"symbols": ["Se", "W", "Se", "Se", "W", "Se", "Se", "W", "Se", "Se", "W", "Se", "Se", "W", "Se", "Se", "W", "Se", "Se", "W", "Se", "Cl", "Bi", "Te", "Cl", "Bi", "Te", "Cl", "Bi", "Te", "Cl", "Bi", "Te"], "cell": [[8.620184, 0.0, 0.0], [4.310092, 7.465299, 0.0], [0.0, 0.0, 24.099151]], "positions": [[8.619752, 4.977949, 7.005907], [7.387977, 6.398726, 8.692258], [8.62093, 4.976854, 10.378495], [3.078383, 3.910942, 7.005342], [10.466813, 5.33222, 8.689238], [3.07586, 3.910924, 10.379334], [6.158581, 2.845456, 7.003819], [4.924728, 4.264328, 8.690572], [6.161838, 2.844672, 10.375095], [9.238278, 1.77991, 7.000829], [8.006028, 3.199474, 8.688599], [9.237176, 1.768949, 10.364493], [3.692728, 0.70931, 7.004888], [2.465033, 2.132832, 8.689528], [3.696018, 0.710998, 10.378716], [11.07971, 7.109461, 7.0], [5.53982, 1.069436, 8.68593], [11.084345, 7.116716, 10.360506], [5.544068, 6.039385, 7.002424], [0.000385, -0.001312, 8.678062], [5.534179, 6.043568, 10.371043], [4.615847, 2.657627, 13.765073], [2.465612, 3.904481, 15.359534], [2.465367, 1.412506, 17.099113], [8.924499, 2.66969, 13.776588], [6.777153, 3.902359, 15.360056], [6.77669, 1.414862, 17.098491], [6.783829, 6.393696, 13.768654], [0.310927, 0.169353, 15.365237], [4.620096, 5.147826, 17.098949], [11.084986, 6.378049, 13.782261], [4.61673, 0.169425, 15.360565], [8.929875, 5.147241, 17.099151]]}}, "notes_on_the_results": {"warnings": ["Whatever its alignment is said to be, the junction has next to no gap, by HSE06's or r²SCAN's edges or at the k-points of the strained stack. Electrons can then cross between the sheets, which the stack's coarse k-mesh counts badly, so the dipole, the barriers and the type of alignment are unreliable."]}, "run_times": ["HSE06 bands of a free sheet in our DFT code, on 12×12 k-points (3 atoms): 20 s on 16 vCPUs (Intel Xeon).", "HSE06 bands of a free sheet with spin–orbit coupling in our DFT code, on 12×12 k-points (3 atoms): 348 s on 16 vCPUs (Intel Xeon).", "r²SCAN bands of a free sheet with spin–orbit coupling in our DFT code, on 24×24 k-points (3 atoms): 67 s on 16 vCPUs (AMD EPYC).", "single point in r²SCAN+rVV10, in our DFT code, 3 runs (12 to 33 atoms): 11 to 51 s each on 8 vCPUs (AMD EPYC, Intel Xeon)."]}